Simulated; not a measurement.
{"title": "The residual resistivity of TiN (rock salt) with vacancies on sites of Ti, 12.0 for each 100 of all its sites, which is 24% of its Ti sites", "composition, at.%": {"Ti": 43.2, "N": 56.8}, "the perfect crystal": "TiN (rock salt), Fm-3m (225)", "series": ["The residual resistivity of TiN (rock salt) with vacancies on sites of Ti", "The residual resistivity of TiN (rock salt) with defects, about 12 for each 100 of all the crystal's sites", "The residual resistivity of nitrides with vacancies on sites of the other element, about 12 for each 100 of all the crystal's sites"], "method": "The Kubo–Greenwood formula, summed by our own script on the levels and velocities of plane-wave PAW DFT in VASP 6.6.1, in r²SCAN, PBEsol and LDA, all on structures that PBEsol relaxed at 520 eV on 2×2×2 k-points. Each method has one self-consistent run on each cell, on 8 other inequivalent k-points, at 400 eV, with a Gaussian smearing of 0.1 eV and the PBE PAW datasets N and Ti_pv. The runs have no spin, and no moments were tried. A periodic cell conducts perfectly by itself, so each one's conductivity, as a mean over directions, was summed with an added scattering rate η of 0.1 to 0.5 eV (a Lorentzian's half width), and fitted to 1/(ρ + aη) + cη. The result is the cells' mean ρ, and the extrapolation is our own. The atoms are at rest, so it leaves out phonons, as well as grain boundaries, surfaces, spin–orbit coupling and localisation beyond the cell.", "structures found by": "Three supercells of different shapes each had 104 Ti and 104 N sites. In each, 25 random Ti atoms were taken out. Each cell was shaken and relaxed on the learned potential PET-MAD, and PBEsol then relaxed its atoms and its cell. The disorder is frozen in, and wasn't annealed. We didn't calculate whether the crystal would hold so much, or would hold it in this form, so a real film may instead have other defects, clusters or a second phase.", "our tests": "We compared about 680 of our results with about 3 defects for each 100 sites, in PBEsol, with the dilute limit by another method and program, which they needn't match exactly. In hosts with ample carriers, about 530 defects with no spin gave a median of 0.99 times that limit, with four fifths between 0.78 and 1.22 times, and all between 0.3 and 2.5. Another 70 weak scatterers, whose limit is under 5 µΩ·cm, gave 0.8 to 2.3 times, and 34 that were run with spin 0.2 to 1.9. In semimetals and other hosts with few carriers, 46 gave 0.1 to 3.3 times. That leaves out the cases that we call unresolved and ten whose guests lay in another place, and no larger amount was compared. The functionals share these errors, so their spread is no bound on them.", "lab check": "This method narrowly passed its lab check on crystals. r²SCAN (or PBEsol, for three with moments) was off by a factor of 1.32 on average, where our limit for passing is 1.35, against the measured residual resistivities of 21 crystals with 2 to 26% of vacancies or solutes. It gave 0.6 to 1.3 times the measured value, but 3.5 times for one nitride whose perfect crystal is unstable. It put in the right order all ten pairs that differ only in amount, and whose measured values differ by over 20%. None had interstitials or exchanged atoms, and none was of NiAl, TiN, Ru, Mo, Rh or Ir.", "doubts": ["Some of these results are doubtful; see the notes after them."], "results": {"r²SCAN": {"the residual resistivity, in µΩ·cm": 961, "the same from each cell alone, µΩ·cm": [1150, 983, 755], "the same from η of 0.2 to 0.6 eV, µΩ·cm": 1090, "the same for the perfect crystal, which should give zero, µΩ·cm": 0.2, "states at the Fermi level, per eV and atom": 0.1, "the perfect crystal's states there": 0.41}, "PBEsol": {"the residual resistivity, in µΩ·cm": 883, "the same from each cell alone, µΩ·cm": [1050, 914, 680], "the same from η of 0.2 to 0.6 eV, µΩ·cm": 1010, "the same for the perfect crystal, which should give zero, µΩ·cm": 0.2, "states at the Fermi level, per eV and atom": 0.11, "the perfect crystal's states there": 0.42}, "LDA": {"the residual resistivity, in µΩ·cm": 874, "the same from each cell alone, µΩ·cm": [1040, 911, 675], "the same from η of 0.2 to 0.6 eV, µΩ·cm": 1000, "the same for the perfect crystal, which should give zero, µΩ·cm": 0.2, "states at the Fermi level, per eV and atom": 0.11, "the perfect crystal's states there": 0.42}}, "the methods' range, as % of their mean": 10, "the resistivity over the number of defects for each 100 of all the sites, µΩ·cm": {"r²SCAN": 80, "PBEsol": 73, "LDA": 73}, "each element's rough share of the states at the Fermi level within the atoms' spheres, in r²SCAN, %": {"Ti": 82, "N": 19}, "the relaxed cells, in PBEsol": {"density, g/cm³": 4.54, "the perfect crystal's density, g/cm³": 5.51, "swelling over the perfect crystal with as many sites, % by volume (unsure by 0.5 points or more)": -1.3, "the largest principal strain of any cell against the perfect crystal, at equal volumes, % (unsure by up to 2 points)": 0.9, "rms move of the atoms from their sites, Å": 0.18, "shortest and typical distance from an atom of the first element to the nearest of the second, Å": {"Ti–Ti": [2.73, 2.88], "Ti–N": [1.76, 1.93], "N–N": [2.65, 2.78]}}, "the first cell": {"vectors, Å": [[6.291, -8.404, 6.308], [-10.45, -6.26, 0.023], [4.217, -6.284, -10.51]], "atoms, Å": [["N", -1.87, -16.62, -4.06], ["N", -2.08, -8.4, -8.38], ["N", 6.25, -14.79, -1.99], ["N", 8.52, -12.47, -2.06], ["N", 0.09, -16.75, -2.1], ["N", 2.21, -10.66, -6.3], ["N", 4.27, -8.38, -6.28], ["N", -4.08, -12.57, -6.26], ["N", 0.14, -14.63, -4.2], ["N", 1.98, -12.59, -4.37], ["N", 4.07, -10.32, -4.23], ["N", -4.32, -14.44, -4.15], ["N", 2.11, -14.77, -2.22], ["N", 4.26, -12.54, -2.15], ["N", 6.27, -10.31, -2.01], ["N", -2.14, -14.57, -2.0], ["N", -4.17, -8.39, -6.3], ["N", 4.34, -14.79, -0.16], ["N", 6.36, -12.57, 0.2], ["N", -2.11, -16.71, 0.0], ["N", -2.0, -10.43, -6.45], ["N", -0.07, -8.26, -6.2], ["N", 2.12, -6.11, -6.36], ["N", -6.38, -10.46, -6.31], ["N", -2.12, -12.45, -4.19], ["N", 0.14, -10.48, -4.05], ["N", 2.07, -8.5, -4.08], ["N", 4.21, -6.23, -4.26], ["N", -4.35, -10.39, -4.02], ["N", -0.13, -12.59, -2.24], ["N", 2.14, -10.47, -2.1], ["N", 4.18, -8.32, -2.12], ["N", -4.2, -12.49, -2.07], ["N", -0.14, -14.78, -0.07], ["N", 2.18, -12.57, 0.2], ["N", 4.23, -10.41, -0.03], ["N", -4.21, -14.61, 0.05], ["N", -4.32, -6.35, -4.04], ["N", 4.26, -12.46, 2.31], ["N", 6.28, -10.44, 2.02], ["N", -2.08, -14.62, 2.16], ["N", -2.1, -8.42, -4.19], ["N", 0.04, -6.25, -4.15], ["N", 2.08, -4.02, -4.15], ["N", -6.26, -8.36, -4.38], ["N", -2.01, -10.49, -1.94], ["N", 0.06, -8.41, -2.09], ["N", 2.13, -6.34, -2.0], ["N", -6.29, -10.55, -2.2], ["N", -2.19, -12.56, 0.07], ["N", 0.08, -10.41, 0.02], ["N", 2.14, -8.39, 0.01], ["N", 4.19, -6.36, -0.01], ["N", -4.01, -10.49, 0.07], ["N", 0.04, -12.59, 2.15], ["N", 2.16, -10.54, 2.03], ["N", 4.2, -8.44, 2.11], ["N", -4.19, -12.55, 2.15], ["N", -6.29, -6.35, -2.27], ["N", -4.02, -4.45, -2.01], ["N", 4.16, -10.53, 4.25], ["N", -4.18, -14.58, 4.24], ["N", -4.02, -8.43, -2.06], ["N", -1.97, -6.38, -1.94], ["N", 0.05, -4.32, -2.08], ["N", -8.33, -8.32, -2.25], ["N", -1.95, -8.41, 0.1], ["N", 0.06, -6.29, 0.07], ["N", 1.97, -4.26, -0.13], ["N", -6.1, -8.39, 0.16], ["N", -1.95, -10.51, 2.17], ["N", 0.09, -8.41, 2.12], ["N", 2.13, -6.35, 2.04], ["N", -6.09, -10.51, 2.14], ["N", -2.14, -12.54, 4.23], ["N", 0.0, -10.32, 4.25], ["N", 2.15, -8.23, 4.07], ["N", 4.22, -6.41, 4.09], ["N", 0.17, -16.75, -6.26], ["N", -6.22, -4.05, 0.05], ["N", 6.33, -16.96, -4.01], ["N", 8.5, -14.84, -4.29], ["N", 0.11, -18.85, -4.19], ["N", -4.06, -6.36, 0.07], ["N", -2.05, -4.25, 0.01], ["N", -0.12, -2.11, 0.19], ["N", -8.44, -6.17, -0.01], ["N", -4.16, -8.43, 2.15], ["N", -2.07, -6.35, 2.13], ["N", -0.07, -4.19, 2.12], ["N", -4.18, -14.53, -8.21], ["N", 2.23, -14.67, -6.31], ["N", 4.29, -12.55, -6.4], ["N", 6.19, -10.46, -6.16], ["N", -2.06, -14.56, -6.4], ["N", 2.22, -16.77, -4.21], ["N", 4.18, -14.75, -4.21], ["N", 6.47, -12.66, -4.2], ["N", -2.05, -12.53, -8.29], ["N", 0.05, -10.59, -8.47], ["N", 2.07, -8.56, -8.44], ["N", -6.14, -12.55, -8.39], ["N", -4.13, -10.45, -8.53], ["N", 0.0, -12.7, -6.31], ["Ti", 6.47, -12.38, -5.97], ["Ti", 2.35, -18.93, -4.25], ["Ti", 4.42, -16.73, -4.19], ["Ti", -0.06, -12.59, -8.4], ["Ti", 2.06, -10.46, -8.25], ["Ti", 4.31, -8.38, -8.32], ["Ti", -0.25, -14.73, -6.26], ["Ti", 2.17, -12.59, -6.29], ["Ti", 4.3, -10.46, -6.2], ["Ti", -0.09, -16.72, -4.18], ["Ti", 2.22, -14.56, -4.15], ["Ti", 0.06, -18.92, -2.18], ["Ti", 2.2, -16.76, -2.04], ["Ti", 4.23, -14.36, -2.02], ["Ti", -4.05, -12.56, -8.34], ["Ti", -2.01, -10.45, -8.3], ["Ti", 0.17, -8.3, -8.28], ["Ti", 7.41, -13.69, -3.1], ["Ti", -3.95, -14.84, -6.12], ["Ti", -2.04, -12.29, -6.2], ["Ti", 3.95, -6.27, -6.33], ["Ti", -0.01, -12.59, -4.25], ["Ti", 2.11, -10.55, -4.29], ["Ti", 4.08, -8.33, -4.3], ["Ti", -2.21, -16.78, -2.3], ["Ti", 0.17, -14.53, -2.01], ["Ti", 4.27, -10.79, -2.28], ["Ti", 0.06, -16.77, -0.06], ["Ti", 6.2, -10.63, -0.06], ["Ti", -2.1, -8.34, -6.23], ["Ti", -0.09, -6.23, -6.24], ["Ti", 2.03, -4.25, -6.4], ["Ti", -4.14, -12.44, -4.34], ["Ti", 0.09, -8.45, -4.32], ["Ti", -4.2, -14.66, -2.26], ["Ti", -2.11, -12.53, -2.25], ["Ti", 0.11, -10.63, -2.13], ["Ti", 2.14, -8.41, -2.15], ["Ti", 4.07, -6.22, -2.17], ["Ti", -2.07, -14.62, -0.06], ["Ti", 2.2, -10.81, -0.07], ["Ti", 4.2, -8.44, -0.02], ["Ti", -2.1, -16.73, 2.14], ["Ti", 0.08, -14.67, 2.08], ["Ti", 2.24, -12.75, 1.99], ["Ti", 4.23, -10.56, 2.29], ["Ti", -6.31, -10.43, -4.25], ["Ti", -4.15, -8.39, -4.31], ["Ti", 0.01, -4.24, -4.15], ["Ti", -4.33, -10.39, -2.1], ["Ti", -2.04, -8.4, -2.28], ["Ti", 0.06, -6.28, -2.24], ["Ti", 2.17, -3.92, -2.04], ["Ti", -4.25, -12.49, 0.04], ["Ti", -1.94, -10.59, 0.02], ["Ti", 0.14, -8.46, 0.01], ["Ti", 2.16, -6.11, 0.02], ["Ti", -4.19, -14.66, 2.27], ["Ti", -1.91, -12.58, 2.23], ["Ti", 0.19, -10.66, 2.31], ["Ti", 2.15, -8.48, 2.14], ["Ti", 4.11, -6.09, 2.15], ["Ti", -1.84, -14.85, 4.36], ["Ti", 4.08, -8.43, 4.31], ["Ti", -4.41, -6.37, -2.08], ["Ti", -2.12, -4.21, -2.06], ["Ti", -4.33, -8.42, 0.05], ["Ti", -2.01, -6.35, 0.01], ["Ti", 0.1, -4.03, 0.02], ["Ti", -4.21, -10.48, 2.17], ["Ti", -1.95, -8.43, 2.16], ["Ti", 0.19, -6.16, 2.14], ["Ti", -4.3, -12.52, 4.34], ["Ti", -1.97, -10.5, 4.32], ["Ti", 4.44, -14.6, -6.1], ["Ti", -4.31, -4.27, -0.08], ["Ti", -2.18, -2.11, -0.02], ["Ti", 0.04, -0.11, -0.01], ["Ti", -6.45, -8.59, 1.94]]}, "notes_on_the_results": {"doubts": ["In r²SCAN, PBEsol and LDA the cells have so few levels near the Fermi level that the extrapolation is doubtful.", "Above about 300 µΩ·cm, localisation and the functionals' too small gaps matter, so the true value may be far higher."]}, "run_times": ["relaxations with the learned potential PET-MAD, and not DFT, 4 runs (183 to 208 atoms): 31 to 262 s each on 4 vCPUs (AMD EPYC).", "PBEsol relaxation, in VASP, 4 runs (183 to 208 atoms): 1,105 to 3,095 s each on 32 vCPUs (AMD EPYC, Intel Xeon).", "r²SCAN single point with optical matrix elements, in VASP, 6 runs (183 to 208 atoms): 1,727 to 2,416 s each on 32 vCPUs (AMD EPYC).", "PBEsol single point with optical matrix elements, in VASP, 6 runs (183 to 208 atoms): 953 to 2,740 s each on 32 vCPUs (AMD EPYC).", "LDA single point with optical matrix elements, in VASP, 6 runs (183 to 208 atoms): 1,056 to 2,107 s each on 32 vCPUs (AMD EPYC)."]}